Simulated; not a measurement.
{"formula": "LaOs4Sb12", "space_group": "Im-3", "property": "relaxed structure and ground state", "method": {"name": "optB86b-vdW", "program": "VASP 6.6.1", "in_general": "The crystal is relaxed with density functional theory in VASP, a plane-wave PAW code, using optB86b-vdW, a nonlocal van der Waals functional, with spin. DFT starts from a learned potential's guess (PET-MAD or PET-OMat) where that lies near the starting structure, and from the starting structure too where the guess goes far. A few collinear magnetic orders are tried wherever a moment survives, and the relaxation keeps the starting symmetry unless such an order lowers it. All this is at 0 K, for perfectly ordered crystals, without zero-point energy, spin–orbit coupling or a Hubbard U. VASP gives the energies, forces and stresses, and our own optimiser moves the atoms and the cell, with the stress corrected for the finite cutoff."}, "structure": {"cell": {"a": 9.377}, "sites": [["La", "2a", 0, 0, 0], ["Os", "8c", 0.25, 0.25, 0.25], ["Sb", "24g", 0, 0.1571, 0.3398]], "relaxed_in": "optB86b-vdW", "starting_structure": "a calculated one from the Materials Project", "before_relaxation": {"space_group": "Im-3", "cell": {"a": 9.366}, "sites": [["La", "2a", 0, 0, 0], ["Os", "8c", 0.25, 0.25, 0.25], ["Sb", "24g", 0, 0.1574, 0.3404]]}}, "values": {"volume_Å3_per_atom": 24.25, "density_g_per_cm3": 9.51, "formation_energy_eV_per_atom": -0.173, "band_gap_eV": 0.0, "magnetic_order": "none"}, "notes_on_the_results": {"notes": ["Relaxed LaOs₄Sb₁₂: space group Im-3, 17 atoms in the primitive cell, 24.25 Å³ per atom, 9.51 g/cm³", "Neighbours: La has 12 Sb at 3.51 Å [distorted icosahedron]. Os has 6 Sb at 2.64 Å [octahedron, angles 85 to 95°]. Sb has 2 Os at 2.64 Å (125° apart), 2 Sb at 2.95 and 3.00 Å and 1 La at 3.51 Å.", "Formation energy: −0.173 eV per atom, from double hcp La (space group P6_3/mmc), hcp Os (space group P6_3/mmc) and rhombohedral Sb (space group R-3m).", "Magnetism: no moments survive from a start with parallel spins.", "Band gap (optB86b-vdW): none, so it is a metal. Its Fermi level lies about 0.5 eV below a gap of about 0.6 eV, with 1 hole between them for every 17 atoms."]}, "run_times": {"this_calculation": ["VASP, optB86b-vdW single point, 2 runs (17 atoms): 2.2 min (5×5×5 k-mesh) and 3.1 min (3×3×3 k-mesh, spin-polarised, light settings) on 32 vCPUs.", "The learned potential PET-OMat, finite-difference Hessian to precondition DFT's relaxation (17 atoms): 10 s on 4 vCPUs (AMD EPYC).", "VASP, optB86b-vdW relaxation (17 atoms, 4×4×4 k-mesh, 3 steps): 4.7 min on 32 vCPUs (AMD EPYC).", "VASP, optB86b-vdW single point with band energies (17 atoms, 5×5×5 k-mesh, bands at 23 k-points): 8.1 min on 32 vCPUs (Intel Xeon).", "Together these used 9.7 vCPU-hours."]}}